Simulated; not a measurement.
{"formula": "InVTe3", "space_group": "P2_1/m", "property": "magnetic ordering temperature, exchange couplings and magnons", "method": {"name": "r²SCAN+rVV10 fit to collinear orders' energies, with a classical Monte Carlo", "program": "The DFT code and UppASD 6.0.2", "known_error": "On insulators in our tests, it came within a quarter of the measured ordering temperature for 8 of 17, and was mostly too high."}, "notes": ["The couplings are from the energies of collinear orders, with the relaxed crystal held. 14 runs were made, in cells of up to 20 atoms. The k-meshes have 30 to 60 points.", "The Curie–Weiss temperature is much rougher than an ordering temperature, and can have the wrong sign where couplings compete.", "A coupling's neighbours are the number of such pairs that an atom of its first site has, on average.", "With the same couplings, quantum spins S would have mean-field and Curie–Weiss temperatures (S + 1)/S times as large as these classical ones.", "The values leave out spin–orbit coupling.", "The remaining notes are on the crystal's structure and ground state.", "Without a U, the gap in r²SCAN+rVV10 of a compound with moments on an open d shell can be several times too narrow.", "r²SCAN+rVV10 can choose the wrong magnetic order, or give one to a crystal that really has none."], "caution": "Some of these results are doubtful; see the notes after them.", "values": {"neel_temperature_K": null, "mean_field_temperature_K": 1320, "curie_weiss_temperature_K": 1300, "model_keeps_the_order": true, "magnon_bandwidth_meV": 545, "fastest_magnon_speed_km_per_s": 13, "mean_spins_with_what_they_induce_μB": {"V": 2.0}, "chief_couplings": [{"pair": "V–V", "distance_Å": 3.39, "neighbours": 2, "spins": "parallel", "J_meV": 136.0}, {"pair": "V–V", "distance_Å": 4.18, "neighbours": 2, "spins": "parallel", "J_meV": 33.4}, {"pair": "V–V", "distance_Å": 7.54, "neighbours": 2, "spins": "opposed", "J_meV": -1.5}]}, "structure": {"cell": {"a": 7.367, "b": 4.179, "c": 9.494, "beta": 94.15}, "sites": [["In", "2e", 0.1745, 0.25, 0.4026], ["V", "2e", 0.4158, 0.25, 0.871], ["Te", "2e", 0.0699, 0.25, 0.6886], ["Te", "2e", 0.5239, 0.25, 0.3199], ["Te", "2e", 0.7474, 0.25, 0.9879]], "relaxed_in": "r²SCAN+rVV10", "starting_structure": "a calculated one from the Alexandria database"}, "ground_state": {"method": "r²SCAN+rVV10", "program": "dft", "energy_above_hull_meV_per_atom": 55, "magnetic_order": "antiferromagnetic"}, "notes_on_the_results": {"notes": ["They are fitted to E = −Σ J e·e over pairs of unit vectors, so a positive J favours parallel spins. There are 5 couplings, out to 7.5 Å, which take in those of longer bonds. Of the couplings, 2 are too small to tell from none, and taken as none. The fit has no separate term for one bond within that reach, at 6.81 Å, so its coupling is either missing or taken in by others. The fit misses the energies by 1.8 meV per spin, where those energies span 280 meV per spin.", "All of one atom's couplings add up to: V +342 meV. In such a sum each counts as positive where it favours this order. In the model, parallel spins lie 2.9 meV per spin above this order, with the structure held.", "In the model this order is stable against every small turn, so no spiral, canting or other order lies lower.", "In a classical Monte Carlo (UppASD) it orders at 150 K, against 1320 K in mean field. Its couplings of over a twentieth of the strongest join the spins only into chains. The Monte Carlo's figure then rests on what little holds the order together, and on the shape of the sample that was simulated, so it isn't given as a value. Whether and where the real crystal orders would also depend on quantum fluctuations and on the anisotropy, which is left out.", "The magnons are from linear spin-wave theory without anisotropy. The long waves' speed in the slowest direction couldn't be settled. The highest magnons lie above this calculation's gap of about 0.50 eV, though the theory assumes that they lie far below the electrons' own excitations. So their bandwidth may be far too high."]}, "run_times": {"this_property": ["r²SCAN+rVV10 single point, 12 runs (20 atoms, spin-polarised): from 8 s (36 k-points) to 23 s (30 k-points) on 16 vCPUs, summing to 3.4 min.", "r²SCAN+rVV10 single point, 2 runs (10 atoms, 60 k-points, spin-polarised): 17 to 28 s each on 4 vCPUs (AMD EPYC).", "UppASD, classical Heisenberg Monte Carlo temperature scan with the model's ground state and spin waves (4 spins and 12 couplings per cell, supercells of some thousands of spins): 26 s on 16 vCPUs (AMD EPYC).", "Together these used 64 vCPU-minutes."]}}